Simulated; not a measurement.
{"formula": "AlCl4", "space_group": "C2/m", "property": "band gap", "method": {"name": "HSE06, without phonons or spin–orbit coupling, but for the values that name the coupling", "program": "dft"}, "notes": ["Coordinates of k are in the reciprocal axes of the conventional cell."], "values": {"band_gap_eV": 4.11, "gap_type": "direct", "valence_top_at": "zone-boundary point k = (0.5, 0.5, 0)", "conduction_bottom_at": "zone-boundary point k = (0.5, 0.5, 0)", "least_direct_gap_eV": 4.11, "band_gap_with_spin_orbit_eV": 4.1}, "structure": {"cell": {"a": 5.929, "b": 10.241, "c": 8.889, "beta": 100.37}, "sites": [["Al", "4g", 0, 0.1673, 0], ["Cl", "4i", 0.1029, 0, 0.8495], ["Cl", "4i", 0.3381, 0, 0.5157], ["Cl", "8j", 0.1386, 0.3209, 0.8477]], "relaxed_in": "r²SCAN+rVV10", "starting_structure": "a calculated one from the Open Quantum Materials Database"}, "ground_state": {"method": "r²SCAN+rVV10", "program": "dft", "energy_above_hull_meV_per_atom": 33, "band_gap_eV": 2.85, "magnetic_order": "none"}, "notes_on_the_results": {"notes": ["The conduction bands are as low at a point near k = (0.5, 0, −0.03), to within 0.01 eV.", "The gap with spin–orbit coupling is HSE06's, less the 0.01 eV that the coupling takes from the gap in r²SCAN on this structure."], "on_the_method": {"known_error": "In our tests on ten ionic halides to which it gave 4 to 6 eV, HSE06 was 1.1 to 2.6 eV narrower than the measured band gap."}}, "run_times": {"this_property": ["HSE06 single point with band energies (10 atoms, 45 k-points, bands at 7 k-points): 12 s on 16 vCPUs (AMD EPYC).", "r²SCAN single point, 2 runs (10 atoms): 6 s (45 k-points) and 15 s (160 k-points) on 4 vCPUs (Intel Xeon).", "r²SCAN single point with band energies, 2 runs (10 atoms, 45 k-points): 8 s (bands at 20 k-points) and 15 s (bands at 66 k-points) on 4 vCPUs (Intel Xeon).", "r²SCAN+SOC single point with band energies (10 atoms, 45 k-points, with a search for the band edges over many further k-points): 7 s on 16 vCPUs (AMD EPYC).", "Together these used 8.0 vCPU-minutes.", "Of these, the runs added for a study of the band edges with spin–orbit coupling (methods run: r²SCAN, r²SCAN+SOC) used 4.8 vCPU-minutes.", "A calculation may also rest on runs that weren't added for it."]}}